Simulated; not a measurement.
{"series": "Ir on Al's site in different crystals", "what_changes": "the host, in order of its band gap", "about": "These values are gathered from the members' own records, and the series may have further members that aren't given here. A pair of members is compared in the methods that have both. The methods disagree on it if two put it in opposite orders, each by more than any stated margin, and it's otherwise too close to tell if one is within that margin. Signs are counted likewise. A percentage is null where the mean size is within the margin. Agreement between methods doesn't show that they're right.", "quantities": [{"quantity": "the donor level, at which it stops being positive, in eV below the conduction-band bottom", "methods_and_checks": ["Each member is one guest atom in a supercell at one k-point, corrected for the cell's size, and usually by a larger cell in r²SCAN, which in narrow gaps has four. With VASP its structures were searched for in PBEsol and relaxed in r²SCAN, with rVV10 where that is named. The hybrids HSE06 and DD-RSH-CAM, in our DFT code, start mainly from those and from each other's, and r²SCAN's levels are set against HSE06's band edges, so the three aren't independent. Spin–orbit coupling is left out. Where an element has several sites, members may be on different ones. A value that isn't settled is left out, and the members' own records have further doubts. On 104 measured levels r²SCAN was 14% of the gap off on average, which passed our mark. It missed on 3d metals on a site and in Ge. On 105 measured levels HSE06 was 13% of the gap off on average, which passed our mark. It missed on 3d metals on a site, on interstitials and in Ge. On 98 measured levels DD-RSH-CAM was 16% of the gap off on average, which passed our mark. It missed on 3d metals on a site, on interstitials, in Ge, on single acceptors, on interstitial hydrogen and on 3d metals. The tests of the method as it's run here weren't blind: the calculation, and our rules for which values count, were refined after results on those cases had been seen, though nothing was fitted to them. In earlier blind tests against measurement, all three passed our mark on hydrogen and missed it on single donors, and r²SCAN passed it on 3d metals and missed it on single acceptors. A level in the gap is never negative, so the tally of signs says nothing here."], "members": [{"member": "In3AlAs4 (P-43m)", "r²SCAN+rVV10": 0.35, "HSE06": 0.4, "DD-RSH-CAM": 0.52}, {"member": "GaAlSb2 (P-4m2)", "r²SCAN+rVV10": 0.62, "HSE06": 0.77, "DD-RSH-CAM": 0.84}, {"member": "Al2SbAs (P-4m2)", "r²SCAN+rVV10": 0.88, "HSE06": 1.06, "DD-RSH-CAM": 1.13}, {"member": "Ga7AlAs8 (F-43m)", "r²SCAN": 0.8, "HSE06": 0.87, "DD-RSH-CAM": 1.05}, {"member": "Al4Sb3As (P-43m)", "r²SCAN+rVV10": 0.9, "HSE06": 1.06, "DD-RSH-CAM": 1.08}, {"member": "Al8SbAs7 (F-43m)", "r²SCAN": 0.88, "HSE06": 1.05, "DD-RSH-CAM": 1.11}, {"member": "AlSb (F-43m)", "r²SCAN+rVV10": 1.12, "HSE06": 1.3, "DD-RSH-CAM": 1.31}, {"member": "GaAlAs2 (P-4m2)", "r²SCAN": 1.08, "HSE06": 1.19, "DD-RSH-CAM": 1.33}, {"member": "AlAs (F-43m)", "r²SCAN": 1.15, "HSE06": 1.3, "DD-RSH-CAM": 1.39}, {"member": "InAl3As4 (P-43m)", "r²SCAN": 1.38, "HSE06": 1.51, "DD-RSH-CAM": 1.57}, {"member": "Ga3AlP4 (P-43m)", "note": "It is (+1/−1) in r²SCAN.", "r²SCAN": 1.19, "HSE06": 1.27, "DD-RSH-CAM": 1.28}, {"member": "InAlP2 (P-4m2)", "r²SCAN": 1.53, "HSE06": 1.66, "DD-RSH-CAM": 1.72}, {"member": "AlP (F-43m)", "r²SCAN": 1.14, "HSE06": 1.3, "DD-RSH-CAM": 1.41}, {"member": "GaAl3P4 (P-43m)", "r²SCAN": 1.29, "HSE06": 1.42, "DD-RSH-CAM": 1.48}, {"member": "InAl3P4 (P-43m)", "r²SCAN": 1.45, "HSE06": 1.59, "DD-RSH-CAM": 1.65}, {"member": "InAl7N8 (Cm)", "r²SCAN": 2.31, "HSE06": 2.46, "DD-RSH-CAM": 2.77}, {"member": "Al7BN8 (Cm)", "r²SCAN": 2.82, "HSE06": 2.93, "DD-RSH-CAM": 3.3}, {"member": "GaAl7N8 (Cm)", "r²SCAN": 2.89, "HSE06": 3.04, "DD-RSH-CAM": 3.38}, {"member": "ScAl7N8 (Cm)", "r²SCAN": 2.87, "HSE06": 2.97, "DD-RSH-CAM": 3.12}, {"member": "AlN (P6_3mc)", "r²SCAN": 3.17, "HSE06": 3.32, "DD-RSH-CAM": 3.67}, {"member": "Y3Al5O12 (Ia-3d)", "r²SCAN": 3.55, "HSE06": 3.68, "DD-RSH-CAM": 4.48}], "agreement": {"margin": 0.05, "all methods": {"on_each_member's_sign": {"agree": 21, "disagree": 0}, "on_each_pair's_order": {"agree": 196, "disagree": 0, "too_close_to_tell": 14}}, "DD-RSH-CAM against HSE06": {"on_each_member's_sign": {"agree": 21, "disagree": 0}, "on_each_pair's_order": {"agree": 197, "disagree": 0, "too_close_to_tell": 13}, "mean_difference": 0.164, "mean_absolute_difference_as_percent_of_the_mean_size": 9.5, "mean_absolute_difference_in_changes_between_members_as_percent_of_their_mean_size": 17.2}, "r²SCAN against HSE06": {"on_each_member's_sign": {"agree": 16, "disagree": 0}, "on_each_pair's_order": {"agree": 115, "disagree": 0, "too_close_to_tell": 5}, "mean_difference": -0.129, "mean_absolute_difference_as_percent_of_the_mean_size": 6.5, "mean_absolute_difference_in_changes_between_members_as_percent_of_their_mean_size": 3.1}, "r²SCAN+rVV10 against HSE06": {"on_each_member's_sign": {"agree": 5, "disagree": 0}, "on_each_pair's_order": {"agree": 9, "disagree": 0, "too_close_to_tell": 1}, "mean_difference": -0.144, "mean_absolute_difference_as_percent_of_the_mean_size": 15.7, "mean_absolute_difference_in_changes_between_members_as_percent_of_their_mean_size": 13.9}}}, {"quantity": "the acceptor level, at which it turns negative, in eV above the valence-band top", "methods_and_checks": ["Each member is one guest atom in a supercell at one k-point, corrected for the cell's size, and usually by a larger cell in r²SCAN, which in narrow gaps has four. With VASP its structures were searched for in PBEsol and relaxed in r²SCAN, with rVV10 where that is named. The hybrids HSE06 and DD-RSH-CAM, in our DFT code, start mainly from those and from each other's, and r²SCAN's levels are set against HSE06's band edges, so the three aren't independent. Spin–orbit coupling is left out. Where an element has several sites, members may be on different ones. A value that isn't settled is left out, and the members' own records have further doubts. On 104 measured levels r²SCAN was 14% of the gap off on average, which passed our mark. It missed on 3d metals on a site and in Ge. On 105 measured levels HSE06 was 13% of the gap off on average, which passed our mark. It missed on 3d metals on a site, on interstitials and in Ge. On 98 measured levels DD-RSH-CAM was 16% of the gap off on average, which passed our mark. It missed on 3d metals on a site, on interstitials, in Ge, on single acceptors, on interstitial hydrogen and on 3d metals. The tests of the method as it's run here weren't blind: the calculation, and our rules for which values count, were refined after results on those cases had been seen, though nothing was fitted to them. In earlier blind tests against measurement, all three passed our mark on hydrogen and missed it on single donors, and r²SCAN passed it on 3d metals and missed it on single acceptors. A level in the gap is never negative, so the tally of signs says nothing here."], "members": [{"member": "In3AlAs4 (P-43m)", "r²SCAN+rVV10": 0.95, "HSE06": 0.92, "DD-RSH-CAM": 0.89}, {"member": "GaAlSb2 (P-4m2)", "r²SCAN+rVV10": 0.79, "HSE06": 0.73, "DD-RSH-CAM": 0.75}, {"member": "Al2SbAs (P-4m2)", "r²SCAN+rVV10": 1.22, "HSE06": 1.16, "DD-RSH-CAM": 1.2}, {"member": "Ga7AlAs8 (F-43m)", "r²SCAN": 0.98, "HSE06": 0.97, "DD-RSH-CAM": 1.0}, {"member": "Al4Sb3As (P-43m)", "r²SCAN+rVV10": 1.16, "HSE06": 1.07, "DD-RSH-CAM": 1.08}, {"member": "Al8SbAs7 (F-43m)", "r²SCAN": 1.35, "HSE06": 1.28, "DD-RSH-CAM": 1.32}, {"member": "AlSb (F-43m)", "r²SCAN+rVV10": 1.04, "HSE06": 0.92, "DD-RSH-CAM": 0.95}, {"member": "GaAlAs2 (P-4m2)", "r²SCAN": 1.04, "HSE06": 1.01, "DD-RSH-CAM": 1.02}, {"member": "AlAs (F-43m)", "r²SCAN": 1.37, "HSE06": 1.3, "DD-RSH-CAM": 1.31}, {"member": "InAl3As4 (P-43m)", "r²SCAN": 1.49, "HSE06": 1.42, "DD-RSH-CAM": 1.45}, {"member": "Ga3AlP4 (P-43m)", "note": "It is (+1/−1) in r²SCAN.", "r²SCAN": 1.1, "HSE06": 1.07, "DD-RSH-CAM": 1.12}, {"member": "InAlP2 (P-4m2)", "r²SCAN": 1.32, "HSE06": 1.26, "DD-RSH-CAM": 1.32}, {"member": "AlP (F-43m)", "r²SCAN": 1.64, "HSE06": 1.57, "DD-RSH-CAM": 1.63}, {"member": "GaAl3P4 (P-43m)", "r²SCAN": 1.56, "HSE06": 1.52, "DD-RSH-CAM": 1.57}, {"member": "InAl3P4 (P-43m)", "r²SCAN": 1.67, "HSE06": 1.61, "DD-RSH-CAM": 1.68}, {"member": "InAl7N8 (Cm)", "r²SCAN": 3.18, "HSE06": 3.07, "DD-RSH-CAM": 3.42}, {"member": "Al7BN8 (Cm)", "r²SCAN": 2.9, "HSE06": 2.75, "DD-RSH-CAM": 3.23}, {"member": "GaAl7N8 (Cm)", "r²SCAN": 3.29, "HSE06": 3.17, "DD-RSH-CAM": 3.56}, {"member": "ScAl7N8 (Cm)", "r²SCAN": 3.29, "HSE06": 3.22, "DD-RSH-CAM": 3.46}, {"member": "AlN (P6_3mc)", "r²SCAN": 3.3, "HSE06": 3.19, "DD-RSH-CAM": 3.6}, {"member": "Y3Al5O12 (Ia-3d)", "note": "It is (0/−2) in r²SCAN.", "r²SCAN": 5.75, "HSE06": 5.82, "DD-RSH-CAM": 6.9}], "agreement": {"margin": 0.05, "all methods": {"on_each_member's_sign": {"agree": 21, "disagree": 0}, "on_each_pair's_order": {"agree": 196, "disagree": 0, "too_close_to_tell": 14}}, "DD-RSH-CAM against HSE06": {"on_each_member's_sign": {"agree": 21, "disagree": 0}, "on_each_pair's_order": {"agree": 196, "disagree": 0, "too_close_to_tell": 14}, "mean_difference": 0.163, "mean_absolute_difference_as_percent_of_the_mean_size": 8.9, "mean_absolute_difference_in_changes_between_members_as_percent_of_their_mean_size": 18.9}, "r²SCAN against HSE06": {"on_each_member's_sign": {"agree": 16, "disagree": 0}, "on_each_pair's_order": {"agree": 111, "disagree": 0, "too_close_to_tell": 9}, "mean_difference": 0.0625, "mean_absolute_difference_as_percent_of_the_mean_size": 3.3, "mean_absolute_difference_in_changes_between_members_as_percent_of_their_mean_size": 4.1}, "r²SCAN+rVV10 against HSE06": {"on_each_member's_sign": {"agree": 5, "disagree": 0}, "on_each_pair's_order": {"agree": 9, "disagree": 0, "too_close_to_tell": 1}, "mean_difference": 0.072, "mean_absolute_difference_as_percent_of_the_mean_size": 7.5, "mean_absolute_difference_in_changes_between_members_as_percent_of_their_mean_size": 20.8}}}, {"quantity": "formation energy from the elements at 0 K, with the Fermi level in mid-gap, in eV", "methods_and_checks": ["The guest comes from its element at 0 K, and any atom that it replaces returns to its own, so no compound limits their chemical potentials. The Fermi level is in the middle of HSE06's gap, and each method has its own lowest charge there. The elements have r²SCAN's structures and magnetic orders in each method, but for weak moments and moves worth under 0.05 eV, and any change that r²SCAN found in a larger supercell is added in each. Unless it's noted otherwise, the r²SCAN and rev-vdW-DF2 values are VASP's, shifted by our DFT code's difference from it on single points in r²SCAN. The HSE06 value comes from the same code and supercells as its levels, with no dispersion forces. The rev-vdW-DF2 value comes from single points in VASP on r²SCAN's structures and spins, at each charge within 0.5 eV of the lowest in r²SCAN. HSE06's and rev-vdW-DF2's formation energies haven't been checked against measurements."], "members": [{"member": "In3AlAs4 (P-43m)", "note": "HSE06's value rests on elemental Ir, and a hybrid is poorly suited to a metal with partly filled d bands.", "r²SCAN+rVV10": 2.77, "HSE06": 2.62, "rev-vdW-DF2": 2.53}, {"member": "GaAlSb2 (P-4m2)", "note": "HSE06's value rests on elemental Ir, and a hybrid is poorly suited to a metal with partly filled d bands.", "r²SCAN+rVV10": 2.23, "HSE06": 2.1, "rev-vdW-DF2": 2.07}, {"member": "Al2SbAs (P-4m2)", "note": "HSE06's value rests on elemental Ir, and a hybrid is poorly suited to a metal with partly filled d bands.", "r²SCAN+rVV10": 2.35, "HSE06": 2.06, "rev-vdW-DF2": 2.26}, {"member": "Ga7AlAs8 (F-43m)", "note": "HSE06's value rests on elemental Ir, and a hybrid is poorly suited to a metal with partly filled d bands.", "r²SCAN": 2.79, "HSE06": 2.75, "rev-vdW-DF2": 2.6}, {"member": "Al4Sb3As (P-43m)", "note": "HSE06's value rests on elemental Ir, and a hybrid is poorly suited to a metal with partly filled d bands.", "r²SCAN+rVV10": 2.34, "HSE06": 2.08, "rev-vdW-DF2": 2.26}, {"member": "Al8SbAs7 (F-43m)", "note": "HSE06's value rests on elemental Ir, and a hybrid is poorly suited to a metal with partly filled d bands.", "r²SCAN": 2.69, "HSE06": 2.54, "rev-vdW-DF2": 2.59}, {"member": "AlSb (F-43m)", "note": "HSE06's value rests on elemental Ir, and a hybrid is poorly suited to a metal with partly filled d bands.", "r²SCAN+rVV10": 2.6, "HSE06": 2.41, "rev-vdW-DF2": 2.47}, {"member": "GaAlAs2 (P-4m2)", "note": "HSE06's value rests on elemental Ir, and a hybrid is poorly suited to a metal with partly filled d bands.", "r²SCAN": 2.92, "HSE06": 2.79, "rev-vdW-DF2": 2.78}, {"member": "AlAs (F-43m)", "note": "HSE06's value rests on elemental Ir, and a hybrid is poorly suited to a metal with partly filled d bands.", "r²SCAN": 3.11, "HSE06": 2.92, "rev-vdW-DF2": 3.0}, {"member": "InAl3As4 (P-43m)", "note": "HSE06's value rests on elemental Ir, and a hybrid is poorly suited to a metal with partly filled d bands.", "r²SCAN": 2.91, "HSE06": 2.73, "rev-vdW-DF2": 2.8}, {"member": "Ga3AlP4 (P-43m)", "note": "The charge in mid-gap is −1 in r²SCAN, −1 in HSE06, 0 in rev-vdW-DF2. HSE06's value rests on elemental Ir, and a hybrid is poorly suited to a metal with partly filled d bands.", "r²SCAN": 2.55, "HSE06": 2.48, "rev-vdW-DF2": 2.61}, {"member": "InAlP2 (P-4m2)", "note": "HSE06's value rests on elemental Ir, and a hybrid is poorly suited to a metal with partly filled d bands.", "r²SCAN": 2.4, "HSE06": 2.33, "rev-vdW-DF2": 2.37}, {"member": "AlP (F-43m)", "note": "HSE06's value rests on elemental Ir, and a hybrid is poorly suited to a metal with partly filled d bands.", "r²SCAN": 2.77, "HSE06": 2.67, "rev-vdW-DF2": 2.75}, {"member": "GaAl3P4 (P-43m)", "note": "HSE06's value rests on elemental Ir, and a hybrid is poorly suited to a metal with partly filled d bands.", "r²SCAN": 2.64, "HSE06": 2.54, "rev-vdW-DF2": 2.61}, {"member": "InAl3P4 (P-43m)", "note": "HSE06's value rests on elemental Ir, and a hybrid is poorly suited to a metal with partly filled d bands.", "r²SCAN": 2.58, "HSE06": 2.48, "rev-vdW-DF2": 2.54}, {"member": "InAl7N8 (Cm)", "note": "The charge in mid-gap is 0 in r²SCAN, 0 in HSE06, +1 in rev-vdW-DF2. HSE06's value rests on elemental Ir, and a hybrid is poorly suited to a metal with partly filled d bands.", "r²SCAN": 7.42, "HSE06": 7.13, "rev-vdW-DF2": 7.42}, {"member": "Al7BN8 (Cm)", "note": "HSE06's value rests on elemental Ir, and a hybrid is poorly suited to a metal with partly filled d bands.", "r²SCAN": 7.03, "HSE06": 6.75, "rev-vdW-DF2": 6.96}, {"member": "GaAl7N8 (Cm)", "note": "HSE06's value rests on elemental Ir, and a hybrid is poorly suited to a metal with partly filled d bands.", "r²SCAN": 7.79, "HSE06": 7.47, "rev-vdW-DF2": 7.78}, {"member": "ScAl7N8 (Cm)", "note": "HSE06's value rests on elemental Ir, and a hybrid is poorly suited to a metal with partly filled d bands.", "r²SCAN": 7.05, "HSE06": 6.76, "rev-vdW-DF2": 6.85}, {"member": "AlN (P6_3mc)", "note": "HSE06's value rests on elemental Ir, and a hybrid is poorly suited to a metal with partly filled d bands.", "r²SCAN": 7.8, "HSE06": 7.47, "rev-vdW-DF2": 7.77}, {"member": "Y3Al5O12 (Ia-3d)", "note": "HSE06's value rests on elemental Ir, and a hybrid is poorly suited to a metal with partly filled d bands.", "r²SCAN": 7.35, "HSE06": 6.79, "rev-vdW-DF2": 7.34}], "agreement": {"margin": 0.1, "all methods": {"on_each_member's_sign": {"agree": 21, "disagree": 0}, "on_each_pair's_order": {"agree": 175, "disagree": 0, "too_close_to_tell": 35}}, "rev-vdW-DF2 against HSE06": {"on_each_member's_sign": {"agree": 21, "disagree": 0}, "on_each_pair's_order": {"agree": 176, "disagree": 0, "too_close_to_tell": 34}, "mean_difference": 0.119, "mean_absolute_difference_as_percent_of_the_mean_size": 3.8, "mean_absolute_difference_in_changes_between_members_as_percent_of_their_mean_size": 7.9}, "r²SCAN against HSE06": {"on_each_member's_sign": {"agree": 16, "disagree": 0}, "on_each_pair's_order": {"agree": 102, "disagree": 0, "too_close_to_tell": 18}, "mean_difference": 0.2, "mean_absolute_difference_as_percent_of_the_mean_size": 4.7, "mean_absolute_difference_in_changes_between_members_as_percent_of_their_mean_size": 6.4}, "r²SCAN+rVV10 against HSE06": {"on_each_member's_sign": {"agree": 5, "disagree": 0}, "on_each_pair's_order": {"agree": 7, "disagree": 0, "too_close_to_tell": 3}, "mean_difference": 0.204, "mean_absolute_difference_as_percent_of_the_mean_size": 9.1, "mean_absolute_difference_in_changes_between_members_as_percent_of_their_mean_size": 29.7}}}]}